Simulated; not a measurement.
{"formula": "CaHfO3", "space_group": "Pnma", "property": "surface energy and band edges", "of": {"face": "(0 1 0)", "terminations": ["O, with Hf at 0.44 Å beneath it as cut", "CaO, with O at 1.55 Å beneath it as cut"]}, "method": {"name": "r²SCAN on a slab, with HSE06 for the band edges that are marked so", "program": "dft", "known_error": "In our tests on ten faces, ionisation energies were on average 0.4 eV off in HSE06 and 0.8 in r²SCAN, and up to 1.1 and 1.7 too low (MgO), and seven faces' affinities 0.3 and 0.4 eV off on average, and up to 0.9 and 1.2; the surface energy is untested."}, "notes": ["The band edges are the crystal's own, and leave out the face's states in the gap, which either side may hold.", "The cut breaks 18.8 Ca–O (2.36 to 2.84 Å) and 6.3 Hf–O (2.09 Å) bonds per nm², for the two new faces together.", "The slab's two sides differ, so its energy and stress are their means, and any pair of numbers is in the order of the terminations.", "The slab is bare and stoichiometric. A learned potential (PET-OMat) chose its cut and starting positions, from which r²SCAN relaxed it, with its middle held. A reconstruction may have been missed.", "The values leave out spin–orbit coupling.", "The remaining notes are on the crystal's structure and ground state.", "The gap in r²SCAN is typically 20 to 30% too narrow, by our tests."], "caution": "Some of these results are doubtful; see the notes after them.", "structure": {"cell": {"a": 5.734, "b": 7.969, "c": 5.555}, "sites": [["Ca", "4c", 0.0503, 0.25, 0.4869], ["Hf", "4a", 0, 0, 0], ["O", "4c", 0.4616, 0.25, 0.604], ["O", "8d", 0.2013, 0.555, 0.6987]], "relaxed_in": "r²SCAN", "starting_structure": "a calculated one from the Materials Project", "slab": {"atoms": 60, "thickness_A": 23.9, "surface_cell": {"a": 5.55, "b": 5.73, "gamma": 90.0}}}, "values": {"mean_surface_energy_J_per_m2": 1.38, "ionisation_energy_eV": [6.38, 4.91], "electron_affinity_eV": [1.34, -0.13], "ionisation_energy_hse06_eV": [7.03, 5.63], "electron_affinity_hse06_eV": [0.88, -0.52], "filled_surface_states_above_valence_top_eV": 0.72, "empty_surface_states_below_conduction_bottom_eV": 0.88, "mean_tensile_surface_stress_averaged_over_directions_N_per_m": 0.4, "outer_atoms_move_out_from_slab_middle_A": [{"O": -0.09}, {"Ca": -0.2, "O": -0.03}]}, "ground_state": {"method": "r²SCAN", "program": "dft", "energy_above_hull_meV_per_atom": 0, "magnetic_order": "none"}, "notes_on_the_results": {"notes": ["The lowest of the face's empty states lies only 0.75 eV under the lower of the two vacuum levels. If it's on that side, it may reach well outside the face."]}, "run_times": {"this_property": ["The learned potential PET-OMat, first guess at the structure, which DFT may not use (20 atoms): 7 s on 4 vCPUs (Intel Xeon).", "The learned potential PET-OMat, screening and relaxations of candidate slabs, 3 runs (at most 128 atoms): from 85 s (1 face) to 5.6 min (13 faces) on 16 vCPUs, summing to 8.6 min.", "r²SCAN single point (60 atoms, 16 k-points, cell with vacuum): 38 s on 16 vCPUs (AMD EPYC).", "r²SCAN single point, 5 runs: from 8 s (20 atoms, 60 k-points) to 55 s (40 atoms, 16 k-points, cell with vacuum) on 4 vCPUs, summing to 2.3 min.", "r²SCAN single point (60 atoms, 16 k-points, cell with vacuum): 4 s on one H100 GPU.", "r²SCAN relaxation in a fixed cell, 2 runs (9 k-points, cell with vacuum): 25 s (40 atoms, 6 steps) and 48 s (60 atoms, 7 steps) on 16 vCPUs (AMD EPYC).", "r²SCAN single point with band energies, 3 runs (60 atoms, cell with vacuum): from 72 s (16 k-points, bands at 28 k-points) to 80 s (12 k-points, bands at 22 k-points) on 16 vCPUs (AMD EPYC), summing to 3.7 min.", "HSE06 single point with band energies (20 atoms, 24 k-points, bands at 1 k-point): 18 s on 16 vCPUs (AMD EPYC 9R45).", "r²SCAN single point with band energies, 2 runs (20 atoms, bands at 1 k-point): 10 s (24 k-points) and 13 s (36 k-points) on 4 vCPUs (Intel Xeon).", "HSE06 single point, 3 runs (40 atoms, cell with vacuum): from 60 s (9 k-points) to 80 s (6 k-points) on 16 vCPUs (AMD EPYC), summing to 3.6 min.", "r²SCAN relaxation in a fixed cell, 3 runs (9 k-points, cell with vacuum): from 27 s (40 atoms, 7 steps) to 34 s (60 atoms, 7 steps) on 16 vCPUs (AMD EPYC), summing to 89 s.", "r²SCAN relaxation in a fixed cell (40 atoms, 9 k-points, cell with vacuum, 5 steps): 4 s on one H100 GPU.", "r²SCAN single point, 4 runs (40 atoms, cell with vacuum): from 29 s (6 k-points) to 55 s (12 k-points) on 4 vCPUs (AMD EPYC), summing to 2.7 min.", "r²SCAN single point, 2 runs (60 atoms, 12 k-points, cell with vacuum): 21 to 30 s each on 16 vCPUs (AMD EPYC).", "Together these used 5.8 vCPU-hours and 8 s of an H100.", "These runs were for 3 cuts of its faces together."]}}